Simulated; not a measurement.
{"series": "WBr5*, on the clean faces of conductors", "what_changes": "the face", "about": "These values are gathered from the members' own records, and the series may have further members that aren't given here. A pair of members is compared in the methods that have both. The methods disagree on it if two put it in opposite orders, each by more than any stated margin, and it's otherwise too close to tell if one is within that margin. Signs are counted likewise. A percentage is null where the mean size is within the margin. Agreement between methods doesn't show that they're right.", "quantities": [{"quantity": "the energy of WBr5(g) → WBr5*, in eV", "methods_and_checks": ["Plane-wave PAW DFT. rev-vdW-DF2 made the structures and vibrations, from starts that learned potentials proposed, and r²SCAN+rVV10, optB88-vdW and RPBE are single points on those structures. optB88-vdW is close kin to rev-vdW-DF2, so their agreement shows little, and RPBE has no dispersion, so it binds large fragments too weakly. A star marks what is adsorbed. Each fragment is alone in its cell on a clean face, where a film that grows is crowded and rough. Energies are electronic, with no zero-point energy unless they say so. Against 9 binding energies of H, O and small molecules on Ru, Rh and Ir, derived from measurements, the mean absolute error was 0.33 eV (29% of the mean size) in rev-vdW-DF2, 0.49 (43%) in r²SCAN+rVV10, 0.33 (29%) in optB88-vdW and 0.29 (25%) in RPBE. In rev-vdW-DF2, all of them were too strong. RPBE's error is mostly that of NH₃ and two alkanes, which it binds too weakly or not at all. In rev-vdW-DF2, 7 differences between them of over 0.2 eV (0.61 on average) were 25% off, and 100% had the right sign. So rev-vdW-DF2 missed our pass mark (0.2 eV and 25%, with differences under 50% off and 85% right in sign). Trends between faces are barely tested. No measured case had a halogen, a precursor or a large ligand, or was on Mo or a compound. In all 26 whole reactions that were checked against tabulated enthalpies (of metal halides, carbonyls and RuO₄), all four methods put the way from the gaseous precursor to the film too far uphill, by a mean 1.6 to 1.9 eV a molecule (47% to 57% of the mean size). Their spread doesn't show this error, and how it's shared among the steps is unknown."], "members": [{"member": "W(110)", "note": "In DFT 2 of its 4 starts didn't stay whole, and the lowest of those became WBr2* + 3 Br*, so this minimum may be a high and short-lived one, whose energy is no guide to how strongly the face binds it.", "rev-vdW-DF2": -6.15, "r²SCAN+rVV10": -6.75, "optB88-vdW": -5.93, "RPBE": -3.9}, {"member": "tetragonal WSi₂(112)", "rev-vdW-DF2": -3.42, "r²SCAN+rVV10": -3.75, "optB88-vdW": -3.39, "RPBE": -1.75}], "agreement": {"margin": 0.05, "all methods but RPBE": {"on_each_member's_sign": {"agree": 2, "disagree": 0}, "on_each_pair's_order": {"agree": 1, "disagree": 0}}, "all methods": {"on_each_member's_sign": {"agree": 2, "disagree": 0}, "on_each_pair's_order": {"agree": 1, "disagree": 0}}, "r²SCAN+rVV10 against rev-vdW-DF2": {"on_each_member's_sign": {"agree": 2, "disagree": 0}, "on_each_pair's_order": {"agree": 1, "disagree": 0}, "mean_difference": -0.465, "mean_absolute_difference_as_percent_of_the_mean_size": 9.7, "mean_absolute_difference_in_changes_between_members_as_percent_of_their_mean_size": 9.9}, "optB88-vdW against rev-vdW-DF2": {"on_each_member's_sign": {"agree": 2, "disagree": 0}, "on_each_pair's_order": {"agree": 1, "disagree": 0}, "mean_difference": 0.125, "mean_absolute_difference_as_percent_of_the_mean_size": 2.6, "mean_absolute_difference_in_changes_between_members_as_percent_of_their_mean_size": 7.0}, "RPBE against rev-vdW-DF2": {"on_each_member's_sign": {"agree": 2, "disagree": 0}, "on_each_pair's_order": {"agree": 1, "disagree": 0}, "mean_difference": 1.96, "mean_absolute_difference_as_percent_of_the_mean_size": 41.0, "mean_absolute_difference_in_changes_between_members_as_percent_of_their_mean_size": 21.2}}}]}